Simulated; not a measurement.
{"formula": "Tb7RhBr12", "space_group": "R-3", "property": "band gap under pressure", "method": {"name": "r²SCAN+rVV10, from cells of slightly less and more volume with the shape and atoms relaxed, at 0 K", "program": "our DFT code", "known_error": "In our tests of r²SCAN on nine mostly stiff crystals without moments, the gap's dE/d ln V was on average 1.0 eV from the measured one and its dE/dP 7 meV per GPa, though a soft crystal's error per GPa can be many times that; none of those tests used our PAW files with 4f in the core."}, "notes": ["The remaining notes are on the crystal's structure and ground state.", "Tb is calculated as trivalent, with its 4f electrons held in the core, so their moment and levels are left out. Its PAW file is pslibrary's, regenerated with an added f projector that was set by agreement with VASP."], "caution": "Some of these results are doubtful; see the notes after them.", "values": {"gap_slope_with_pressure_meV_per_GPa": null, "gap_slope_with_log_volume_eV": null, "least_direct_gap_slope_with_log_volume_eV": null, "hydrostatic_bulk_modulus_GPa": 16.5}, "structure": {"cell": {"a": 14.581, "c": 10.064}, "sites": [["Tb", "3a", 0, 0, 0], ["Tb", "18f", 0.0455, 0.1673, 0.3505], ["Rh", "3b", 0, 0, 0.5], ["Br", "18f", 0.0187, 0.5877, 0.1612], ["Br", "18f", 0.0495, 0.1798, 0.8434]], "relaxed_in": "r²SCAN+rVV10", "starting_structure": "a calculated one from the Materials Project"}, "ground_state": {"method": "r²SCAN+rVV10", "program": "our DFT code", "energy_above_hull_meV_per_atom": 7, "band_gap_eV": 0.16, "magnetic_order_without_4f_moments": "none"}, "notes_on_the_results": {"notes": ["With 1% less and more volume (steps of 0.01 in ln V), and the shape and atoms relaxed, the pressure changes by +0.17 and −0.16 GPa, which is a bulk modulus of 16.5 GPa. Each 1% of volume changes a by 0.13% and c by 0.73%.", "The r²SCAN+rVV10 gap changes by −20 meV when squeezed and by +28 meV when stretched. Those make no single slope. The squeezed side alone gives a dE/d ln V of 1.97 eV and the stretched side 2.80, and neither counts as a result.", "The least direct gap changes by −20 meV when squeezed and by +26 meV when stretched. Those make no single slope. The squeezed side alone gives a dE/d ln V of 1.96 eV and the stretched side 2.62, and neither counts as a result.", "The remaining notes are on the crystal's structure and ground state.", "In r²SCAN+rVV10, a gap as narrow as this crystal's is often half the real one, or less."]}, "run_times": {"this_property": ["Our DFT code, r²SCAN+rVV10 relaxation in a fixed cell, 5 runs (20 atoms, 4×4×4 k-mesh): from 18 s (3 steps) to 36 s (5 steps) on 16 vCPUs (AMD EPYC), summing to 2.1 min.", "Our DFT code, r²SCAN+rVV10 single point with band energies, 3 runs (20 atoms, 54 k-points, bands at 44 k-points): 19 to 22 s each on 16 vCPUs (AMD EPYC), summing to 60 s.", "Together these used 50 vCPU-minutes."]}}